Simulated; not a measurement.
{"formula": "BrCl", "space_group": "Cmcm", "property": "spin–orbit splittings at the band edges", "method": {"name": "r²SCAN with spin–orbit coupling", "program": "dft", "known_error": "In our tests on 11 semiconductors with no atom heavier than tellurium, r²SCAN's split-off energies were typically 5% under the measured ones (in Carrier and Wei, arXiv:cond-mat/0403409), while its gaps are usually too narrow, and its spin splittings have had only one test against measurement (Sakano et al., arXiv:1205.3005)."}, "notes": ["The bands, and so the gap, were made self-consistent with spin–orbit coupling, with no atom moved.", "The crystal has an inversion, which with time reversal keeps every level twofold, so no band's spins are split.", "Coordinates of k are in the reciprocal axes of the conventional cell.", "The remaining notes are on the crystal's structure and ground state.", "The gap of a halide in r²SCAN+rVV10 is typically 25 to 35% too narrow, by our tests."], "structure": {"cell": {"a": 6.391, "b": 4.568, "c": 7.703}, "sites": [["Br", "4a", 0, 0, 0], ["Cl", "4c", 0, 0.3131, 0.25]], "relaxed_in": "r²SCAN+rVV10", "starting_structure": "a calculated one from the Materials Project"}, "values": {"r²SCAN_gap_without_the_coupling_eV": 1.96, "r²SCAN_gap_with_the_coupling_eV": 1.96, "valence_top_at": "zone-boundary point k = (1, 0, 0)", "conduction_bottom_at": "near k = (1, 0, 0.35)", "valence_spin_splitting_meV": 0, "valence_spin_splitting_coefficient_α_eV_Å": 0, "conduction_spin_splitting_meV": 0, "conduction_spin_splitting_coefficient_α_eV_Å": 0}, "ground_state": {"method": "r²SCAN+rVV10", "program": "dft", "energy_above_hull_meV_per_atom": 0, "magnetic_order": "none"}, "notes_on_the_results": {"notes": ["Without the coupling, neither edge is a threefold level that lies clear of the other bands, so no split-off energy is given.", "The remaining notes are on the crystal's structure and ground state.", "The crystal's relaxation began in space group Cmc2_1 with 4 atoms in the primitive cell, and ended within 0.03 Å of the higher symmetry of space group Cmcm."]}, "run_times": {"this_property": ["r²SCAN single point, 2 runs (4 atoms): 7 s (96 k-points) and 10 s (336 k-points) on 4 vCPUs (AMD EPYC).", "r²SCAN single point with band energies, 3 runs (4 atoms, 96 k-points): from 7 s (bands at 23 k-points) to 11 s (bands at 123 k-points) on 4 vCPUs (AMD EPYC), summing to 25 s.", "r²SCAN+SOC single point with band energies (4 atoms, 96 k-points, with a search for the band edges over many further k-points): 7 s on 16 vCPUs (AMD EPYC).", "Together these used 4.7 vCPU-minutes."]}}